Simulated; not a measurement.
{"property": "capture of carriers at a defect's level", "host": "wurtzite ZnO", "formula": "ZnO", "space_group": "P6_3mc", "defect": "Li on a site of Zn next to S on a site of O", "symbol": "Li_Zn–S_O", "level": "(+1/0)", "series": ["Capture at the levels of Li_Zn–S_O in wurtzite ZnO", "Capture at the (+1/0) level of Li_Zn in wurtzite ZnO, alone and with a neighbouring defect", "Capture at the (+1/0) level of S_O in wurtzite ZnO, alone and with a neighbouring defect"], "method": "Every value is calculated by DFT, and not measured, in our plane-wave PAW DFT code. Each is under its method's name: the screened hybrid HSE06; DD-r²SCAN, which is r²SCAN with a share of 1/ε∞ = 0.229 of unscreened exact exchange; the middle-range hybrid HISS; or plain r²SCAN, whose gap is too narrow. The cell has 140 sites, on r²SCAN's lattice, with one mean-value k-point and smooth cutoffs centred on 510 eV (HSE06 and HISS) and 540 eV (DD-r²SCAN and r²SCAN). Each charge's start came from a search of many sites, shapes and spins in r²SCAN and HSE06, on an earlier build. HSE06 relaxed those starts. To find two states that a downhill path joins, one charge's structure is then given the other charge and relaxed. Each method relaxed both states at those spins, and followed each along the line through the minima, with closed shells kept unpolarised. Lower electronic states were searched for at both minima's structures, and not at the other points. The points take a looser SCF tolerance than the default, which moved a test's energy by under 0.2 meV. Where the carrier leaves its orbital on the defect, the difference of the two curves is extended as a straight line. Levels have Kumagai and Oba's correction (Phys. Rev. B 89, 195205), and count from that method's own band edges. The ions beyond the cell are added, as a second vibration that a point charge displaces, to the relaxation energies, Huang–Rhys factors, light, barriers and cross-sections. Cross-sections follow Alkauskas, Yan and Van de Walle (Phys. Rev. B 90, 075202), on each method's anharmonic curves. All take HSE06's electron–phonon coupling with the bands within 26 meV of the edge, uncorrected for the cell's charge, and a point charge's Sommerfeld factor at HSE06's harmonic mean mass. That analysis is by our own code. There is no spin–orbit coupling, dispersion term, vibrational entropy or narrowing of the gap by vibrations.", "lab_check": {"result": "This kind missed most of the marks that were set before it was compared with measurements. Only its levels passed. The figures are HSE06's, mostly for Si, Ge and GaN, and no gate oxide or silicon nitride was checked.", "levels": "Passed in HSE06 and DD-r²SCAN, and missed in the other two. 55 of 57 were found, and missed by 0.13 eV on average (10% of the gap), and by up to 0.67. DD-r²SCAN's missed by 0.13, HISS's by 0.18 and r²SCAN's by 0.28. Differences within a host missed by 0.14 eV, which is 90% of their mean size, though those over 0.2 eV had the right sign in 93% of pairs. The only three in oxides (Ga₂O₃ and ZnO) were all about 0.4 eV too shallow (34 to 71% of their depth). HSE06's gaps of GaN and AlN are 8% too narrow, and the other hybrids' 5 to 16% too wide. Oxides' gaps may be further off.", "relaxation_energies": "Missed. 20 were too large by 0.17 eV on average (53% of the measured mean), as an offset and not a factor, and the other hybrids' were larger still. In GaN about 0.07 eV of that comes from how the measured ones are defined. Changes within a host were good to 28%, and those over 0.1 eV had the right sign in 96% of pairs. Ten phonon energies were 37% too low, largely as they leave out the ions beyond the cell.", "light": "Missed. All 16 energies were too low, by 0.45 eV on average (17%; DD-r²SCAN's missed by 12% and HISS's by 11%) and by up to 1.3 in ZnO, though changes over 0.2 eV within a host all had the right sign. Ten widths in GaN were within 11% on average, but their order was unreliable.", "cross_sections": "Missed badly. 30 of 44 got a value. The 16 that release under three times their relaxation energy were off by a median factor of 10, and by up to 10⁵. The other 14 were off by a median factor of about 6,000, and by up to 10¹⁰ or more, nearly all too low, as were all 7 at attractive centres.", "barriers": "Missed. The cross-sections' own had a value for only 11, which missed by 0.02 eV on average, or as much as their size. Of the 16 classical barriers on the curves, 8 were under 0.1 eV, and the rest were 0.12 to 2.3 eV. So a high barrier or a small cross-section here doesn't show that the real capture is slow."}, "known_error": "A random sample, of 69 levels of 25 defects, was repeated in HSE06 in a cell about twice as large, at one k-point. In gaps over 2 eV the levels moved by 0.3% of the gap on average, the relaxation energies by 1.5% of their mean and the barriers by 5% of theirs. In narrower gaps those were 1.3%, 7% and 27%, the last mostly in a few cases. Cross-sections typically moved under twofold, but at worst by over 10⁵ (in Ge). By the later, fuller set of those repeats, about one in nine distances between the minima, and one in seven Huang–Rhys factors, moved by 10% or more. Searching 26 crossings in all coordinates changed their barriers by about 20% of their mean, and lowered 5 by over 0.1 eV. In a small cell, VASP's HSE06 repeated 172 sums of the two relaxation energies to 0.3% of their mean in the wider gaps, and to 0.5% in the narrower. In one more it ended in another electronic state, and was 55% higher. A barrier that rests on an extended curve is rough. Searching 61 defects again, with three times the random moves, found a lower state at 7 of their 183 stable charges (4%).", "definitions": "Q is the mass-weighted distance along the straight line from the higher charge's minimum (x = 0) to the lower's (x = 1). A charge's relaxation energy is its energy at the other's structure above its own minimum. Its phonon energy is from the cell's curvature along Q about that minimum, and its Huang–Rhys factor counts the phonons in its relaxation. A barrier on the curves is the least classical energy at which the two states meet, with the carrier at its band's edge. Tunnelling or a crossing off the line can make a real activation energy far lower, and a repulsive centre's field adds to it. Marcus's is (released − λ)²/4λ, for the mean relaxation energy λ, where the two are within twofold. A capture is inverted if it releases more than the final charge's relaxation energy. Light's energies are vertical ones, between the level and that band's edge. They're given where they lie in the gap and both charges keep the carrier on the defect, and don't show that it glows. A width is at half height, for a Gaussian. It takes one vibration along the line for all those in the cell, and so is narrower than they would give wherever soft and stiff ones both take part. A cross-section is for direct capture by many phonons alone, into one final structure, and is the coefficient over √(3kT/m), with the density-of-states mass. It leaves out capture through excited or hydrogen-like states, other vibrations, Auger capture and light, so a real one can be far larger. The carrier is taken to be in its band, though many oxides trap holes by themselves. A host's atom between the sites, with an empty site beside it, has sometimes just swung aside by about 1 Å, with its bonds whole. A small v is a vacancy.", "notes_with_values_in_HSE06_unless_they_name_another_method": ["Some of these results are doubtful; see the notes after them."], "band_gap_eV": {"HSE06": 2.54, "DD-r²SCAN": 3.35, "HISS": 3.46, "r²SCAN": 1.26}, "level_above_valence_band_eV": {"HSE06": 1.16, "DD-r²SCAN": 1.43, "HISS": 1.63, "r²SCAN": -0.22}, "distance_between_the_minima_u½Å": {"HSE06": 8.21, "DD-r²SCAN": 8.43, "HISS": 8.39, "r²SCAN": 8.07}, "longest_move_of_an_atom_Å": {"HSE06": 1.01, "DD-r²SCAN": 1.03, "HISS": 1.05, "r²SCAN": 1.04}, "part_of_each_relaxation_energy_from_ions_beyond_the_cell_eV": 0.21, "states": [{"charge": 1, "net_spin_μB": 0, "structure_in_HSE06": "One Li lies 0.84 Å from a 4-fold site of Zn, with 4 O at 1.85 to 2.38 Å, 1 S at 2.46 Å and 2 Zn at 2.65 Å. One S lies 0.55 Å from a 4-fold site of O, with 1 O at 1.70 Å, 3 Zn at 2.27 to 2.42 Å and 1 Li at 2.46 Å. Those two atoms are 2.46 Å apart. Of the host's other atoms, these have drawn apart: Zn–O from 1.98 to 3.33 Å.", "relaxation_is_a_rough_one_from_an_extended_curve_in": "HSE06, DD-r²SCAN, HISS and r²SCAN", "relaxation_energy_eV": {"HSE06": 1.89, "DD-r²SCAN": 2.05, "HISS": 2.55, "r²SCAN": 0.69}, "phonon_energy_meV": {"HSE06": 57, "DD-r²SCAN": 58, "HISS": 63, "r²SCAN": 51}, "Huang_Rhys_factor": {"HSE06": 32.0, "DD-r²SCAN": 35.0, "HISS": 40.0, "r²SCAN": 12.0}}, {"charge": 0, "net_spin_μB": 1, "structure_in_HSE06": "One Li lies 0.62 Å from a 4-fold site of Zn, with 3 O at 1.89 Å, 1 S at 2.49 Å and 3 Zn at 2.75 to 2.76 Å. One S lies on a 4-fold site of O, with 3 Zn at 2.28 Å and 1 Li at 2.49 Å. Those two atoms are 2.49 Å apart.", "relaxation_is_a_rough_one_from_an_extended_curve_in": "HSE06, DD-r²SCAN, HISS and r²SCAN", "relaxation_energy_eV": {"HSE06": 2.63, "DD-r²SCAN": 2.73, "HISS": 2.89, "r²SCAN": 2.64}, "phonon_energy_meV": {"HSE06": 36, "DD-r²SCAN": 37, "HISS": 38, "r²SCAN": 38}, "Huang_Rhys_factor": {"HSE06": 71.0, "DD-r²SCAN": 71.0, "HISS": 74.0, "r²SCAN": 67.0}}], "electron_capture": {"reaction": "Li_Zn–S_O(+1) + e⁻ → Li_Zn–S_O(0)", "centre": "attractive", "energy_released_eV": {"HSE06": 1.38, "DD-r²SCAN": 1.92, "HISS": 1.83, "r²SCAN": 1.48}, "barrier_rests_on_an_extended_curve_in": "HSE06 and r²SCAN", "Marcus's_barrier_eV": {"HSE06": 0.09, "DD-r²SCAN": 0.02, "HISS": 0.07}, "no_cross_section": "No usable electron–phonon coupling was obtained."}, "hole_capture": {"reaction": "Li_Zn–S_O(0) + h⁺ → Li_Zn–S_O(+1)", "centre": "neutral", "energy_released_eV": {"HSE06": 1.16, "DD-r²SCAN": 1.43, "HISS": 1.63, "r²SCAN": -0.22}, "barrier_rests_on_an_extended_curve_in": "DD-r²SCAN and r²SCAN", "Marcus's_barrier_eV": {"HSE06": 0.13, "DD-r²SCAN": 0.1, "HISS": 0.11}, "no_cross_section": "No usable electron–phonon coupling was obtained."}, "agreement_between_methods": {"the_level_lies": {"in the gap's lower half": "HSE06, DD-r²SCAN and HISS", "outside the gap": "r²SCAN"}, "the_lower_barrier_on_the_curves_is": {"the electron's": "HSE06, DD-r²SCAN, HISS and r²SCAN"}, "the_electron's_capture_is": {"not inverted": "HSE06, DD-r²SCAN, HISS and r²SCAN"}, "the_hole's_capture_is": {"not inverted": "HSE06, DD-r²SCAN, HISS and r²SCAN"}, "range_of_λ_among_the_hybrids_as_percent_of_its_mean": 19}, "atoms_in_HSE06": {"orbital_that_takes_the_carrier": "By Löwdin's projections at x = 0.44 and one k-point, which can make like atoms differ, it has 44% on S1 (mostly p) and 30% on O1 (mostly p), and 3% on the half of the atoms that is furthest from the defect.", "bonds_and_near_distances_that_change_most_Å_from_+1_to_0": ["O1–S1 1.696 → 3.153", "Zn4–O1 3.333 → 1.957", "Zn4–Li1 3.121 → 2.751", "Zn5–O1 2.180 → 1.937", "O1–Zn6 2.177 → 1.937", "O4–Li1 2.378 → 2.578"], "columns": "atom | place at x = 0, in Å from the defect's middle | move to x = 1, in Å | moments at x = 0 and 1, in μB | Bader charges likewise", "nearest_atoms": ["Li1 | 0.00 -0.32 -1.19 | -0.01 0.28 0.18 | 0.00 0.01 | 0.89 0.88", "S1 | 0.00 0.32 1.19 | 0.00 -0.37 0.29 | 0.00 0.58 | -0.08 -0.65", "O1 | 0.00 1.31 -0.19 | 0.00 0.54 -0.85 | 0.00 0.05 | -1.21 -1.32", "O2 | -1.70 -1.06 -1.13 | 0.06 0.06 0.07 | 0.00 0.05 | -1.35 -1.33", "O3 | 1.70 -1.06 -1.13 | -0.07 0.07 0.09 | 0.00 0.06 | -1.35 -1.32", "Zn1 | 0.00 2.19 2.48 | 0.00 -0.09 -0.22 | 0.00 0.02 | 1.23 1.23", "O4 | 0.00 -0.11 -3.56 | 0.00 0.06 -0.03 | 0.00 0.00 | -1.32 -1.32", "Zn2 | -1.78 -1.01 2.13 | -0.07 -0.12 0.12 | 0.00 0.03 | 1.25 1.23", "Zn3 | 1.78 -1.01 2.13 | 0.07 -0.11 0.13 | 0.00 0.02 | 1.25 1.23", "Zn4 | 0.00 1.78 -3.49 | 0.00 0.07 0.49 | 0.00 0.00 | 1.27 1.30", "Zn5 | -1.67 2.71 -0.23 | 0.07 0.03 -0.17 | 0.00 0.00 | 1.31 1.31", "Zn6 | 1.67 2.71 -0.23 | -0.07 0.03 -0.18 | 0.00 0.00 | 1.31 1.31"]}, "curves_in_HSE06": {"columns": "x | Q in u½Å | the cell's energy in eV above its own minimum, of Li_Zn–S_O(+1) | of Li_Zn–S_O(0). Brackets mark a point that the curve leaves out, as one charge's electrons are changing their state there or before it, and a dash one that wasn't obtained.", "points": ["-0.25 | -2.06 | 2.678 | (4.519)", "-0.20 | -1.66 | 1.459 | (3.302)", "-0.15 | -1.19 | 0.631 | (2.474)", "-0.11 | -0.86 | 0.292 | (2.133)", "0.00 | 0.00 | 0.000 | (1.816)", "0.11 | 0.91 | 0.181 | (1.728)", "0.22 | 1.82 | 0.552 | 1.335", "0.33 | 2.74 | 0.957 | 0.967", "0.44 | 3.65 | 1.309 | 0.697", "0.56 | 4.56 | 1.555 | 0.502", "0.67 | 5.47 | 1.675 | 0.349", "0.78 | 6.39 | 1.683 | 0.209", "0.89 | 7.30 | (1.625) | 0.073", "1.00 | 8.21 | (1.593) | 0.000", "1.17 | 9.59 | (1.990) | 0.376", "1.21 | 9.90 | (2.226) | 0.617", "1.28 | 10.54 | – | 1.455", "1.35 | 11.09 | – | 2.677"]}, "host_crystal": {"primitive_cell_Å": ["3.2354 0.0000 0.0000", "-1.6177 2.8020 0.0000", "0.0000 0.0000 5.2115"], "supercell_matrix": [[2, 4, -1], [1, -3, -1], [-4, -3, -1]], "nearest_image_Å": 12.4, "means_over_directions_in_r²SCAN": {"optical_permittivity": 4.36, "static_permittivity": 9.08, "mean_longitudinal_optical_phonon_meV": 70}, "masses_of_one_band_and_valley_in_HSE06": {"electron": {"density_of_states": 0.25, "harmonic_mean": 0.25}, "hole": {"density_of_states": 1.7, "harmonic_mean": 0.7}}}, "notes_on_the_results": {"notes_with_values_in_HSE06_unless_they_name_another_method": ["Li_Zn–S_O(0) is never the lowest charge (a negative U), by at least 0.21 eV: +1 and -1 are equal at 0.95 eV from the valence band's edge.", "In HSE06, DD-r²SCAN and HISS an atom moves by over 0.6 Å, so one straight vibration describes the change only roughly.", "In r²SCAN the level lies outside the gap, so one of the two charges would give up its carrier to a band.", "In r²SCAN a curve has a hump between the minima, so the straight line is a poor path, and its barriers, phonon energies and cross-sections may be far off."]}, "run_times": ["HSE06 relaxation and search for lower electronic states in our DFT code, 3 runs (140 atoms): 24 to 42 s each on one H100.", "HSE06 in our DFT code: both charges' relaxations, the points of both curves, and the searches for lower electronic states (140 atoms): 271 s on one H100.", "HSE06 relaxation of the perfect supercell, and band edges in the primitive cell, in our DFT code (140 atoms): 13 s on one H200.", "DD-r²SCAN in our DFT code: both charges' relaxations, the points of both curves, and the searches for lower electronic states (140 atoms): 327 s on one H100.", "DD-r²SCAN relaxation of the perfect supercell, and band edges in the primitive cell, in our DFT code (140 atoms): 17 s on one H200.", "HISS in our DFT code: both charges' relaxations, the points of both curves, and the searches for lower electronic states (140 atoms): 309 s on one H100.", "HISS relaxation of the perfect supercell, and band edges in the primitive cell, in our DFT code (140 atoms): 26 s on one H200.", "r²SCAN in our DFT code: both charges' relaxations, the points of both curves, and the searches for lower electronic states (140 atoms): 885 s on 32 vCPUs (Intel Xeon 6975P-C).", "r²SCAN relaxation of the perfect supercell, and band edges in the primitive cell, in our DFT code (140 atoms): 12 s on 32 vCPUs (AMD EPYC)."]}